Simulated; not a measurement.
{"formula": "Sr3In3Al2", "space_group": "Cmcm", "property": "relaxed structure and formation energy", "method": {"name": "r²SCAN", "program": "dft", "known_error": "On alloys and other crystals with few anions or none in our tests, it missed measured formation enthalpies by 0.05 eV per atom and volumes by 1.5% on average. Its competing phases and elements may have used any of our builds. Put on one zero, their energies agreed within 0.13 meV per atom in nine of ten, but about one magnetic run in fifty ended in another state."}, "notes": ["A learned potential took the relaxation's first steps, and DFT finished it. No distortion of lower symmetry was looked for, except any that an order of spins or orbitals brings, so the crystal may be unstable against one.", "The hull is built from a list of measured and predicted phases of these elements, in the same method. Most of those were relaxed by a learned potential and then loosely by DFT, which in a few left the potential's cell as it was.", "The states at the Fermi level are averaged over about 0.1 eV.", "A label such as Sr1 counts that element's sites, in the structure's order.", "The formation energy is relative to fcc Sr (ferromagnetic in r²SCAN, unlike the real metal; the moments lower that metal by about 8 meV per Sr atom), tetragonal In and fcc Al.", "Our list of phases has no other structure of this formula, so none was compared."], "values": {"formation_energy_eV_per_atom": -0.486, "energy_above_hull_meV_per_atom": 0, "cohesive_energy_eV_per_atom": 2.96, "band_gap_eV": 0.0, "states_at_fermi_level_per_eV_per_atom": 0.28, "unenhanced_sommerfeld_coefficient_mJ_per_K2_per_mol_of_atoms": 0.66, "density_g_per_cm3": 4.66, "volume_Å3_per_atom": 29.48, "magnetic_order": "none", "dimensions_of_bonding": 3, "is_polar": false, "nearest_neighbours_Å": {"In–Al": 2.85, "Sr–In": 3.41}, "neighbours": {"Sr1": "5 In (2 at 3.42, 1 at 3.50 and 2 at 3.54 Å), 4 Al at 3.60 Å and 6 Sr (2 at 4.08 and 4 at 4.23 Å)", "Sr2": "7 In at 3.41 to 3.67 Å, 4 Al (2 at 3.41, 1 at 3.52 and 1 at 3.71 Å) and 4 Sr (1 at 4.08, 1 at 4.11 and 2 at 4.23 Å)", "In1": "2 Al at 2.86 Å (119° apart) and 7 Sr (2 at 3.42, 4 at 3.49 and 1 at 3.50 Å)", "In2": "3 Al (2 at 2.85 and 1 at 2.95 Å), 1 In at 3.10 Å and 6 Sr at 3.41 to 3.67 Å", "Al": "4 In (2 at 2.85, 1 at 2.86 and 1 at 2.95 Å) and 6 Sr at 3.41 to 3.71 Å"}, "lowest_mixture_of_other_formulas": [{"formula": "SrAl2", "space_group": "Imma", "share_of_atoms": 0.375, "formation_energy_eV_per_atom": -0.3, "structure_is_from": "the Materials Project"}, {"formula": "SrIn2", "space_group": "P6_3/mmc", "share_of_atoms": 0.375, "formation_energy_eV_per_atom": -0.621, "structure_is_from": "the Materials Project"}, {"formula": "SrIn", "space_group": "Fdd2", "share_of_atoms": 0.25, "formation_energy_eV_per_atom": -0.564, "structure_is_from": "the Materials Project"}], "energy_above_that_mixture_meV_per_atom": 0}, "structure": {"cell": {"a": 4.865, "b": 11.815, "c": 16.413}, "sites": [["Sr", "4c", 0, 0.1296, 0.25], ["Sr", "8f", 0, 0.4131, 0.1085], ["In", "4c", 0, 0.8332, 0.25], ["In", "8f", 0, 0.1221, 0.0345], ["Al", "8f", 0, 0.2892, 0.5994]], "relaxed_in": "r²SCAN", "before_relaxation": {"source": "a calculated one from the Alexandria database", "space_group": "Cmcm", "cell": {"a": 4.896, "b": 11.826, "c": 16.466}, "sites": [["Sr", "4c", 0, 0.1306, 0.25], ["Sr", "8f", 0, 0.4139, 0.1091], ["In", "4c", 0, 0.8354, 0.25], ["In", "8f", 0, 0.1234, 0.0347], ["Al", "8f", 0, 0.2897, 0.6002]]}}, "notes_on_the_results": {"notes": ["The relaxed crystal is itself among the listed phases, one from Alexandria.", "No moments survive from a start with parallel spins.", "Its electrons could fill whole bands, but these overlap the next by at least 1.55 eV."]}, "run_times": {"relaxation_and_ground_state": ["The learned potential PET-MAD, first guess at the structure, which DFT may not use (16 atoms): 13 s on 4 vCPUs (AMD EPYC).", "r²SCAN single point, 2 runs (16 atoms): 18 s (96 k-points, light settings) and 29 s (24 k-points, spin-polarised) on 4 vCPUs (AMD EPYC).", "r²SCAN single point, 2 runs (16 atoms): 11 s (96 k-points, spin-polarised, light settings) and 12 s (240 k-points) on 16 vCPUs (AMD EPYC).", "r²SCAN relaxation (16 atoms, 96 k-points, 5 steps): 15 s on 16 vCPUs (AMD EPYC).", "r²SCAN single point with band energies (16 atoms, 120 k-points, bands at 112 k-points): 23 s on 16 vCPUs (AMD EPYC).", "Together these used 20 vCPU-minutes."]}}